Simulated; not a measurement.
{"film": "amorphous In–Ga–Zn oxide (In:Ga:Zn = 1:1:2)", "defect": "an oxygen vacancy", "method": "Plane-wave PAW DFT in VASP 6.6.1, with the potentials In_d, Ga_d_GW, Zn, O and H, at 450 eV, in a periodic amorphous cell of about 72 metal atoms, made self-consistent at the one k-point (¼, ¼, ¼). Each run begins with a rough one in PBEsol, which in a charged cell gives a BRMIX warning, as it starts from neutral atoms. Every run is a single point at a structure that r²SCAN relaxed in our DFT code, in a cell that a learned potential had quenched. A defect's structure is a minimum from a search about one site. It needn't be the lowest there, nor its charge the stable one. The cell has one defect for about 100 O, and a uniform background cancels any charge. Its O are matched to the perfect film's by the least movement, which also names any vacant site, and a distance from the defect is from the nearest of that site and its H. r²SCAN and LAK are meta-GGAs, and HSE06 is a screened hybrid. A shift is a core electron's binding energy, as XPS sees it, less its element's mean in the perfect cell. An initial-state shift has no hole, and is that of the depth of r²SCAN's 1s level, for the metals too. A shift with the hole comes from the cost in total energy of taking an electron from one atom's O 1s, In 3d, Ga 2p or Zn 2p shell and out of the cell, while the valence electrons relax, without spin, and the atoms and the other core electrons are held. That cost less the 1s level's depth is set against its mean over eight O, or two atoms of that metal, drawn at random from the perfect cell, and the difference is added to the initial-state shift. A defect's cell is aligned with the perfect one on the levels of the half of the atoms that lie furthest from the defect. The atoms described are any hydroxyl's O, the nearest metal to any H on metal and, where electrons are trapped, the nearby metal or pair of metals whose spheres gain most s electrons in r²SCAN. Beside an H, those must also match the metals that hold the electrons in our DFT code. If that leaves no O or no metal, the most changed one is added, which is that within 4 Å whose 1s level the defect moves most, up or down. In, Ga and Zn count as bonded to O within 2.65, 2.35 and 2.5 Å, and to H within 2.45, 2.2 and 2.25, and H to O within 1.3.", "film's_making": "The film is modelled by 8 cubic, periodic and stoichiometric cells of 162 atoms, with no surface and no hydrogen of their own. A learned potential cooled each from a melt, at 30 K/ps from 1,900 to 700 K, at no pressure. Most compositions were cooled more slowly, but those like this one then tend to crystallise. r²SCAN relaxed the cells to zero pressure, though a cube keeps a shear stress of about 1 GPa, and aged them: it put a vacancy (neutral, and +2) or a proton at each O, or a hydride beside each metal atom, relaxed, undid that and relaxed again, and kept any form that was over 0.04 eV lower with no O–O or metal–metal bond. A wider search can still find lower ones. A sputtered or ALD film isn't made so, and its structure may differ.", "known_errors": "An initial-state shift can have the wrong sign beside a defect: in our first 450 or so defects, r²SCAN's hole added 0.4 to 1.0 eV at a hydroxyl, and took 0.3 to 1.0 eV from a metal with trapped electrons, 0.2 ± 0.1 from a hydride's metal and 0.1 ± 0.2 from an O beside a vacancy. Beside a charged defect that was alone, with no free carriers, the shifts would be roughly 0.2 eV higher for each positive charge and lower for each negative one, which can be 100% of them, and that isn't added. The few drawn atoms leave the zero of the shifts with a hole unsure by about 0.04 eV, or 8% of a shift of 0.5 eV. In five defects' cells, a cutoff of 600 eV or four k-points moved r²SCAN's shifts by at most 0.01 eV, or 2% of their mean size. Between gases, such shifts were within about 5% of those of PySCF with all electrons, though each metal had only two or three gases. No larger cell was tried, and no second code has repeated a film.", "lab_check": "Against hydroxyls' measured O 1s shifts in eight crystalline hydroxides and oxyhydroxides, r²SCAN's were 14% (0.16 eV) off on average, mostly too small, which passes our bar of 25%. LAK's and HSE06's were 12% off. In amorphous InGaZnO₄, ZnGa₂O₄ and ZnAl₂O₄, seven separations of O 1s from a metal's line, less the same in that metal's own oxide, were 92% (0.23 eV) off in r²SCAN, which misses that bar, though the sources themselves scatter by 0.1 to 0.3 eV. The shifts of metal–metal bonds in GaSe and InSe had the right sign and were 33% too small, but are too few for a test. No shift at a vacancy or a hydride was checked.", "series": "XPS shifts: oxygen vacancies in amorphous In–Ga–Zn oxide (In:Ga:Zn = 1:1:2)", "cell": {"name": "cell 6, site 120", "atoms_with_no_defect": "In18 Ga18 Zn36 O90", "side_Å": 12.8, "film's_density_g/cm³": 5.67}, "charge": "+2", "metals_about_the_vacant_site_in_the_perfect_film": "InZn3", "atoms_within_4_Å_of_the_defect_or_described_below,_by_their_numbers_in_this_cell,_xyz_in_Å": "the vacant site: 0.00 0.00 0.00; Zn 45: -0.56 -1.16 -1.58; Zn 54: 1.29 -1.17 1.07; O 102: 1.08 -1.59 -0.78; O 105: 0.30 0.14 2.28; Zn 66: 0.28 1.99 -1.15; In 2: -1.37 1.16 1.58; O 119: -0.66 0.69 -2.29; O 112: 0.28 2.38 0.74; O 82: -1.88 -2.28 -0.26; O 104: -2.79 1.05 -0.09; O 145: 2.87 0.14 1.31; In 7: 1.90 1.86 1.99; Zn 57: -3.20 -0.89 0.32; O 122: -2.59 -0.54 2.17; O 149: -0.24 -2.67 2.28; Zn 48: -2.62 1.25 -2.05; Zn 56: -0.91 -1.19 3.25; Ga 34: -1.07 -3.51 0.90; O 96: -1.15 3.41 -1.31; Zn 51: 1.28 -3.39 -1.35; O 129: -1.33 -2.32 -2.96", "about_this_form": ["The film doesn't go back once this defect is undone, so its changes include a lasting rearrangement."], "atoms": [{"line": "O 1s of atom 119", "is": "the most changed O within 4 Å", "neighbours_(and_how_many_O_each_metal_has)": "Ga at 1.92 Å (4 O), Zn at 1.97 Å (4 O), Zn at 1.99 Å (4 O), Zn at 2.05 Å (4 O)", "from_the_defect_Å": 2.48, "in_the_perfect_film": "Ga at 1.86 Å (4 O), Zn at 2.00 Å (4 O), Zn at 2.04 Å (5 O), Zn at 2.09 Å (5 O)", "moved_from_there_Å": 0.29, "initial-state_shift_in_r²SCAN_eV": 0.8, "of_which_the_change_from_the_perfect_film_eV": 0.89, "shift_with_the_hole_eV": {"r²SCAN": 0.88, "LAK": 0.88, "HSE06": 0.89}}, {"line": "In 3d of atom 2", "is": "the most changed metal within 4 Å", "neighbours": "O at 2.05, 2.07, 2.17, 2.20 and 2.22 Å; nearest metal Zn at 2.92 Å", "from_the_defect_Å": 2.39, "in_the_perfect_film": "O at 2.12, 2.14, 2.16, 2.21, 2.29 and 2.30 Å; nearest metal Zn at 2.85 Å", "moved_from_there_Å": 0.26, "initial-state_shift_in_r²SCAN_eV": 0.44, "of_which_the_change_from_the_perfect_film_eV": 0.63, "shift_with_the_hole_eV": {"r²SCAN": 0.45, "LAK": 0.43, "HSE06": 0.48}}], "other_atoms_within_4_Å": {"columns": "the atom (and its neighbours), its distance from the defect in Å, its initial-state shift in r²SCAN, and the change in that from the perfect film, in eV", "rows": ["Zn 45 (4 O, was 5 O) 2.04 0.27 0.55", "Zn 54 (5 O, was 4 O) 2.05 -0.24 -0.53", "O 102 (Zn3, was Zn4) 2.08 -0.29 -0.29", "O 105 (In2Zn2) 2.30 0.07 0.61", "Zn 66 (4 O, was 5 O) 2.32 0.59 0.61", "O 112 (In2Zn2) 2.51 0.51 0.83", "O 82 (GaZn3) 2.97 0.63 0.30", "O 104 (InZn3) 2.99 0.40 0.48", "O 145 (In2Zn2) 3.16 0.00 -0.20", "In 7 (5 O) 3.32 0.14 0.37", "Zn 57 (4 O) 3.34 0.19 0.25", "O 122 (InGaZn2) 3.42 0.50 0.42", "O 149 (InGaZn2, was InGaZn) 3.52 0.15 0.17", "Zn 48 (4 O) 3.56 0.06 0.37", "Zn 56 (4 O) 3.58 -0.04 0.26", "Ga 34 (4 O) 3.77 0.04 0.05", "O 96 (InZn3) 3.83 -0.18 0.18", "Zn 51 (4 O) 3.87 -0.23 -0.05", "O 129 (In2Zn2) 3.98 0.28 0.15"]}, "initial-state_shifts_in_r²SCAN_of_the_cell's_89_O": {"mean_change_from_the_perfect_film_of_the_11_within_4_Å_eV": 0.32, "greatest_eV": {"here": 1.44, "at_the_same_sites_in_the_perfect_film": 1.36}, "number_over_+0.8_eV": {"here": 6, "at_the_same_sites_in_the_perfect_film": 3}}, "rough_addition_to_the_shifts_beside_the_defect_if_it_were_alone,_with_no_background_or_free_carriers,_as_a_point_charge_in_the_film's_calculated_static_permittivity_eV": 0.45, "mean_seconds_for_one_hole_on_16_vCPUs,_with_the_last_two_starting_from_r²SCAN's_orbitals": {"the start in PBEsol": 216, "r²SCAN": 356, "LAK": 381, "HSE06": 2418}, "run_times": ["r²SCAN ground state, with core levels and field gradients, in VASP, 2 runs (161 to 162 atoms): 575 to 886 s each on 16 vCPUs (AMD EPYC).", "single points with a core hole in r²SCAN, then LAK, then HSE06, in VASP, 2 runs (161 atoms): 3,372 to 3,373 s each on 16 vCPUs (AMD EPYC, Intel Xeon).", "LAK ground state, with core levels and field gradients, in VASP (161 atoms): 815 s on 16 vCPUs (Intel Xeon).", "HSE06 ground state, with core levels and field gradients, in VASP (161 atoms): 3,118 s on 16 vCPUs (Intel Xeon)."]}